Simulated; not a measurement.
{"conductor": "W (bcc)", "boundary": "Σ5 (310)[001] symmetric tilt boundary", "disorientation_deg": 36.9, "guest": "O", "series": ["The resistance that guests add to the Σ5 (310)[001] symmetric tilt boundary of W (bcc)", "The resistance that O adds to conductors' grain boundaries"], "method": "Landauer transmission at zero bias between two semi-infinite perfect crystals, from plane-wave PAW DFT in our DFT code, in r²SCAN, PBEsol, LAK (the meta-GGA of Lebeda, Aschebrock and Kümmel) and PBEsol+SOC (with spin–orbit coupling), all on one structure. The junction's potential comes from a slab of 50 atoms, with about 15 Å or more of each crystal, k-points that span 38 Å or more, a Gaussian smearing of 0.1 eV and no search for lower electronic states. Each crystal's potential comes from a bulk run of its own. The plane waves fade out smoothly around 540 eV in r²SCAN, 510 eV in PBEsol, 570 eV in LAK and 510 eV in PBEsol+SOC. The conductance per area, G, is averaged over the electrons' energies at 300 K, with the atoms at rest, and is summed over 1,770 inequivalent k-points in r²SCAN, which the program refined. With G₁ and G₂ the perfect crystals' ballistic conductances, the specific resistance is 1/G − (1/G₁ + 1/G₂)/2, a formula that takes the arriving electrons' directions to be randomised. 1 fΩ m² is 10⁻¹⁵ Ω m². Those sizes and methods are of the cell with 6.3 guests per nm². The clean boundary has the same cutoffs, in its own repeat.", "structure_found_by": "The clean boundary is flat, ordered and at 0 K. 2,115 trials on interatomic potentials, ranked by the learned potential PET-MAD, proposed its forms. r²SCAN relaxed the best in a periodic bicrystal, whose boundaries are about 13 Å apart, and this is the lowest that ended soundly, or the simplest that ties with it. It was then set between two perfect crystals at r²SCAN's lattice, which were held at the offset of that bicrystal's grains, and r²SCAN relaxed the 19 Å between them again, in a slab with about 7 Å or more of each. At 1.26 guests per nm², a learned potential proposed the guest's sites, r²SCAN relaxed 10 of them, and the lowest sound one was taken. Each denser cell starts from that site in a smaller repeat, with no new search, so it needn't be the lowest form at its coverage, and whether it would form wasn't calculated. Every cell was relaxed as a bicrystal with guests at one of its two boundaries, whose grains could part and slide, and then between perfect crystals as the clean one was. The guests are an ordered array, and not a random one. The dilute guest had no moment over 0.1 μB, so no cell has spin.", "tests": "On 15 ordered grain boundaries in 11 conductors, 25 Å of each crystal in the slab changed the resistance by at most 0.5%. Relaxing a region about 10 Å thicker around each of those boundaries changed its resistance by at most 2%. As a second code, SIESTA with TBtrans repeated 200 of our smaller ordered boundaries in PBEsol, on the same structures and by the same formula. Of those, 95 had a guest, and 183 were drawn at random. It gave no result on 2 more. Our DFT code's whole resistance differed from SIESTA's by a median 1.3%, and by at most 20%. In seven null tests, in which the guest was the host's own atom in a shaken supercell, the resistance came within 1.5% of the clean boundary's, and our margin for a real change is twice that. Without the refined run, what the guests add in the main method moved by a median 0.2% of the clean boundary's resistance, and by at most 3%, in 51 cells of 19 cases. A null test at copper's coherent twin was then 3.6% off, so without that run the margin is 7% at a boundary that reflects under a tenth.", "lab_check": "We found no usable measurement of what a known amount of an impurity adds to a boundary's resistance. On elemental metals' clean boundaries this method missed its lab check, as in earlier studies, since real polycrystals resisted up to several times as much.", "the_dilute_site": {"about": "In r²SCAN, PBEsol and RPBE, on r²SCAN's structures, scaled to each method's lattice, at a fixed length and at 0 K. A negative energy favours the boundary over the guest's lowest site in the bulk. In 20 tests, twice the area moved such an energy by about 0.04 eV on average (3 to 6% of the mean size), and by 0.2 eV at most. The lab check above isn't of these energies.", "sort": "an added atom", "distance_from_the_boundary's_plane_A": 0.0, "segregation_energy_eV": {"r²SCAN": -2.74, "PBEsol": -2.66, "RPBE": -2.52}}, "by_coverage": [{"guests_per_nm2": 1.26, "guests'_spacing_along_their_rows_and_between_those_A": [9.4, 8.5], "doubts": ["Some of these results are doubtful; see the notes after them."], "results": {"r²SCAN": {"specific_resistance_fOhm_m2": 1.35, "conductance_per_fOhm_m2": 0.401, "perfect_crystal's_ballistic_conductance_per_fOhm_m2": 0.871, "percent_of_channels_reflected": 54.0, "program's_estimate_of_the_k_sum's_error_in_the_conductance_percent": 0.7}, "PBEsol": {"specific_resistance_fOhm_m2": 1.23, "conductance_per_fOhm_m2": 0.4377, "perfect_crystal's_ballistic_conductance_per_fOhm_m2": 0.951, "percent_of_channels_reflected": 54.0, "program's_estimate_of_the_k_sum's_error_in_the_conductance_percent": 0.7}, "LAK": {"specific_resistance_fOhm_m2": 1.56, "conductance_per_fOhm_m2": 0.3488, "perfect_crystal's_ballistic_conductance_per_fOhm_m2": 0.765, "percent_of_channels_reflected": 54.4, "program's_estimate_of_the_k_sum's_error_in_the_conductance_percent": 0.7}, "PBEsol+SOC": {"specific_resistance_fOhm_m2": 1.46, "conductance_per_fOhm_m2": 0.3707, "perfect_crystal's_ballistic_conductance_per_fOhm_m2": 0.806, "percent_of_channels_reflected": 54.0, "program's_estimate_of_the_k_sum's_error_in_the_conductance_percent": 0.8}}, "clean_boundary's_specific_resistance_fOhm_m2": {"r²SCAN": 1.13, "PBEsol": 1.03, "LAK": 1.28, "PBEsol+SOC": 1.24}, "added_resistance_fOhm_m2": {"r²SCAN": 0.21, "PBEsol": 0.21, "LAK": 0.28, "PBEsol+SOC": 0.22}, "added_as_percent_of_the_clean": {"r²SCAN": 19, "PBEsol": 20, "LAK": 21, "PBEsol+SOC": 17}, "agreement": "All 4 methods with a value have it raise the resistance, by 17% to 21%.", "in_r²SCAN": {"guest's_neighbours_within_1.25_times_its_shortest_bonds_A": {"W": [2.02, 2.04, 2.04, 2.21, 2.21]}, "widening_over_the_clean_boundary_A": 0.08, "grains'_slide_from_the_start_A": 0.17, "largest_change_in_a_distance_under_3.5_A_from_the_start_A": 0.03, "guest's_Bader_charge_e": -1.28}, "notes_on_the_results": {"doubts": ["In r²SCAN and PBEsol and LAK and PBEsol+SOC this cell or the clean one lacks the second, refined self-consistent run, so their difference is less sure."]}}, {"guests_per_nm2": 3.15, "guests'_spacing_along_their_rows_and_between_those_A": [5.3, 6.0], "doubts": ["Some of these results are doubtful; see the notes after them."], "results": {"r²SCAN": {"specific_resistance_fOhm_m2": 1.5, "conductance_per_fOhm_m2": 0.3771, "perfect_crystal's_ballistic_conductance_per_fOhm_m2": 0.87, "percent_of_channels_reflected": 56.7, "program's_estimate_of_the_k_sum's_error_in_the_conductance_percent": 0.7}, "PBEsol": {"specific_resistance_fOhm_m2": 1.37, "conductance_per_fOhm_m2": 0.4136, "perfect_crystal's_ballistic_conductance_per_fOhm_m2": 0.951, "percent_of_channels_reflected": 56.5, "program's_estimate_of_the_k_sum's_error_in_the_conductance_percent": 0.7}, "LAK": {"specific_resistance_fOhm_m2": 1.7, "conductance_per_fOhm_m2": 0.3328, "perfect_crystal's_ballistic_conductance_per_fOhm_m2": 0.766, "percent_of_channels_reflected": 56.6, "program's_estimate_of_the_k_sum's_error_in_the_conductance_percent": 0.6}, "PBEsol+SOC": {"specific_resistance_fOhm_m2": 1.61, "conductance_per_fOhm_m2": 0.3507, "perfect_crystal's_ballistic_conductance_per_fOhm_m2": 0.806, "percent_of_channels_reflected": 56.5, "program's_estimate_of_the_k_sum's_error_in_the_conductance_percent": 0.7}}, "clean_boundary's_specific_resistance_fOhm_m2": {"r²SCAN": 1.13, "PBEsol": 1.03, "LAK": 1.28, "PBEsol+SOC": 1.24}, "added_resistance_fOhm_m2": {"r²SCAN": 0.37, "PBEsol": 0.34, "LAK": 0.41, "PBEsol+SOC": 0.37}, "added_as_percent_of_the_clean": {"r²SCAN": 33, "PBEsol": 33, "LAK": 32, "PBEsol+SOC": 30}, "agreement": "All 4 methods with a value have it raise the resistance, by 30% to 33%.", "in_r²SCAN": {"guest's_neighbours_within_1.25_times_its_shortest_bonds_A": {"W": [2.0, 2.11, 2.11, 2.12, 2.12]}, "widening_over_the_clean_boundary_A": 0.17, "grains'_slide_from_the_start_A": 0.62, "largest_change_in_a_distance_under_3.5_A_from_the_start_A": 0.2, "guest's_Bader_charge_e": -1.29}, "notes_on_the_results": {"doubts": ["From its start at the searched site the grains slid by 0.6 Å, and neighbours' distances changed by up to 0.2 Å. So the boundary has changed its form, and the added resistance includes that.", "In r²SCAN and PBEsol and LAK and PBEsol+SOC this cell or the clean one lacks the second, refined self-consistent run, so their difference is less sure."]}}, {"guests_per_nm2": 6.3, "guests'_spacing_along_their_rows_and_between_those_A": [3.2, 5.0], "doubts": ["Some of these results are doubtful; see the notes after them."], "results": {"r²SCAN": {"specific_resistance_fOhm_m2": 2.07, "conductance_per_fOhm_m2": 0.3106, "perfect_crystal's_ballistic_conductance_per_fOhm_m2": 0.87, "percent_of_channels_reflected": 64.3, "program's_estimate_of_the_k_sum's_error_in_the_conductance_percent": 0.7}, "PBEsol": {"specific_resistance_fOhm_m2": 1.79, "conductance_per_fOhm_m2": 0.352, "perfect_crystal's_ballistic_conductance_per_fOhm_m2": 0.951, "percent_of_channels_reflected": 63.0, "program's_estimate_of_the_k_sum's_error_in_the_conductance_percent": 0.7}, "LAK": {"specific_resistance_fOhm_m2": 2.45, "conductance_per_fOhm_m2": 0.2665, "perfect_crystal's_ballistic_conductance_per_fOhm_m2": 0.766, "percent_of_channels_reflected": 65.2, "program's_estimate_of_the_k_sum's_error_in_the_conductance_percent": 0.7}, "PBEsol+SOC": {"specific_resistance_fOhm_m2": 2.13, "conductance_per_fOhm_m2": 0.2969, "perfect_crystal's_ballistic_conductance_per_fOhm_m2": 0.806, "percent_of_channels_reflected": 63.2, "program's_estimate_of_the_k_sum's_error_in_the_conductance_percent": 0.8}}, "clean_boundary's_specific_resistance_fOhm_m2": {"r²SCAN": 1.13, "PBEsol": 1.03, "LAK": 1.28, "PBEsol+SOC": 1.24}, "added_resistance_fOhm_m2": {"r²SCAN": 0.94, "PBEsol": 0.76, "LAK": 1.16, "PBEsol+SOC": 0.89}, "added_as_percent_of_the_clean": {"r²SCAN": 83, "PBEsol": 74, "LAK": 90, "PBEsol+SOC": 71}, "agreement": "All 4 methods with a value have it raise the resistance, by 71% to 90%.", "in_r²SCAN": {"guest's_neighbours_within_1.25_times_its_shortest_bonds_A": {"W": [2.01, 2.17, 2.17, 2.17, 2.17]}, "widening_over_the_clean_boundary_A": 0.28, "grains'_slide_from_the_start_A": 0.67, "largest_change_in_a_distance_under_3.5_A_from_the_start_A": 0.27, "guest's_Bader_charge_e": -1.28}, "notes_on_the_results": {"doubts": ["From its start at the searched site the grains slid by 0.7 Å, and neighbours' distances changed by up to 0.3 Å. So the boundary has changed its form, and the added resistance includes that.", "In r²SCAN and PBEsol and LAK and PBEsol+SOC this cell or the clean one lacks the second, refined self-consistent run, so their difference is less sure."]}}], "the_boundary": {"about": "In r²SCAN, for the clean boundary in the periodic bicrystal. A bond joins atoms within 3.83 Å. An atom is disturbed if its neighbours lie, as a root mean square, over a tenth of the shortest bond from their places in either grain.", "lattice_constants_A": [3.169, 3.169, 3.169], "energy_J_m2": 2.387, "excess_volume_A3_per_A2": 0.31, "repeat's_area_A2": 15.9, "the_boundary's_plane_is": "no mirror or glide plane", "disturbed_atoms_per_nm2": 31.5, "net_bonds_missing_per_nm2": 12.6, "shortest_distances_A": {"bicrystal": {"W–W": 2.57}, "bulk": {"W–W": 2.74}}}, "structure_at_6.3_guests_per_nm2": {"guest's_place_among_the_atoms_between_counted_from_0": 9, "repeat_in_the_plane_A": [[3.169, 0.0, 0.0], [1.5845, 5.0106, 0.0]], "lower_crystal": {"fills_the_heights_below_A": 3.662, "vectors_A": [[3.169, 0.0, 0.0], [-1.5845, 5.0106, 0.0], [-1.5845, 2.0042, 1.0021]], "atoms_A": [["W", 1.887, 1.5, 6.167]]}, "atoms_between_A": [["W", 3.471, 2.501, 4.161], ["W", 1.886, 4.501, 5.165], ["W", 1.886, 1.495, 6.168], ["W", 3.47, 3.497, 7.175], ["W", 0.301, 0.489, 8.166], ["W", 1.885, 2.482, 9.172], ["W", 3.47, 4.511, 10.146], ["W", 3.469, 1.478, 11.222], ["W", 1.885, 3.45, 12.073], ["O", 3.468, 4.07, 13.425], ["W", 1.883, 1.052, 13.655], ["W", 1.883, 3.754, 14.869], ["W", 3.467, 1.744, 15.757], ["W", 3.467, 4.775, 16.815], ["W", 1.882, 2.77, 17.799], ["W", 0.297, 0.78, 18.798], ["W", 3.466, 3.786, 19.795], ["W", 1.882, 1.781, 20.801], ["W", 1.881, 4.788, 21.801], ["W", 3.466, 2.787, 22.807]], "upper_crystal": {"fills_the_heights_above_A": 23.305, "vectors_A": [[-3.169, 0.0, 0.0], [1.5845, -5.0106, 0.0], [1.5845, -2.0042, 1.0021]], "atoms_A": [["W", 3.465, 3.789, 19.798]]}}, "run_times": ["r²SCAN relaxation between two leads, in our DFT code, 2 runs (33 to 34 atoms): 33 to 286 s each on 16 vCPUs (AMD EPYC, Intel Xeon Platinum 8488C).", "r²SCAN relaxation of a bicrystal and its third vector, in our DFT code, 2 runs (130 to 131 atoms): 76 to 193 s each on 32 vCPUs (AMD EPYC).", "r²SCAN relaxation between two leads, in our DFT code, 2 runs (67 to 166 atoms): 99 to 290 s each on 32 vCPUs (AMD EPYC).", "r²SCAN transmission in our DFT code, 2 runs (99 to 246 atoms): 1,470 to 21,463 s each on 32 vCPUs (AMD EPYC).", "PBEsol transmission in our DFT code, 2 runs (99 to 246 atoms): 2,508 to 6,562 s each on 32 vCPUs (AMD EPYC, Intel Xeon).", "LAK transmission in our DFT code, 2 runs (99 to 246 atoms): 3,304 to 21,369 s each on 32 vCPUs (AMD EPYC).", "PBEsol+SOC transmission in our DFT code, 3 runs (49 to 246 atoms): 240 to 6,324 s each on one H100.", "r²SCAN transmission in our DFT code, 2 runs (49 to 50 atoms): 1,544 to 1,613 s each on 16 vCPUs (Intel Xeon 6975P-C).", "PBEsol transmission in our DFT code, 2 runs (49 to 50 atoms): 1,313 to 1,680 s each on 16 vCPUs (AMD EPYC, AMD EPYC 9755).", "LAK transmission in our DFT code, 2 runs (49 to 50 atoms): 2,109 to 2,416 s each on 16 vCPUs (AMD EPYC 9755, Intel Xeon Platinum 8488C).", "r²SCAN relaxation of a bicrystal and its third vector, in our DFT code, 4 runs (26 to 53 atoms): 44 to 130 s each on 16 vCPUs (AMD EPYC).", "PBEsol+SOC transmission in our DFT code (50 atoms): 4,279 s on 32 vCPUs (Intel Xeon)."]}